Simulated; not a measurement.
{"formula": "AuIrF6", "space_group": "P-1", "property": "effective masses", "method": {"name": "r²SCAN without spin–orbit coupling or phonons, as the bare bands' conductivity masses, averaged over each edge's carriers at 300 K", "program": "The DFT code and BoltzTraP2 26.3.1", "known_error": "We have no test on magnets or on bands as narrow as its electrons' and holes', whose masses depend strongly on the functional, and whose real carriers often hop as small polarons."}, "notes": ["A carrier's mass is the harmonic mean over directions.", "The distance to the next band is the least at one k-point, among the states within 0.1 eV of the edge.", "A density-of-states mass is that of one band with both spins which would hold as many carriers.", "Spin–orbit coupling on its heavy atoms can change the masses markedly.", "The moments are held in their order, which a real crystal may have lost at 300 K. Another order, even of nearly the same energy, can halve or double a heavy mass.", "Coordinates of k are in the reciprocal axes of the conventional cell.", "The remaining notes are on the crystal's structure and ground state.", "The magnetic orders were compared without spin–orbit coupling, which is strong on Ir, and can change which is lowest.", "r²SCAN can choose the wrong magnetic order, or give one to a crystal that really has none."], "caution": "Some of these results are doubtful; see the notes after them.", "values": {"electron_mass_mₑ": 4.3, "electron_masses_by_direction_mₑ": {"at 8° from [101]": 2.2, "at 15° from [10−1]": 5.1, "at 11° from the normal to the ac plane": 17}, "electron_mass_within_layers_mₑ": 3.1, "electron_density_of_states_mass_mₑ": 5.6, "effective_density_of_conduction_states_at_300_K_per_cm3": 3.3e+20, "conduction_bottom_at": "near k = (0.13, 0.25, −0.58)", "distance_to_the_next_conduction_band_of_its_spin_eV": 0.02, "distance_to_the_conduction_bottom_of_the_other_spin_eV": 1.87, "hole_mass_mₑ": 3.0, "hole_masses_by_direction_mₑ": {"at 2° from [101]": 1.2, "at 13° from the normal to the ac plane": 9.6, "at 13° from [10−1]": 33}, "hole_mass_within_layers_mₑ": 2.3, "hole_density_of_states_mass_mₑ": 7.0, "effective_density_of_valence_states_at_300_K_per_cm3": 4.6e+20, "valence_top_at": "near k = (0.34, 0.12, 0.21)", "distance_to_the_next_valence_band_of_its_spin_eV": 0.24, "distance_to_the_valence_top_of_the_other_spin_eV": 0.1}, "structure": {"cell": {"a": 5.052, "b": 4.972, "c": 5.492, "alpha": 106.83, "beta": 93.1, "gamma": 117.76}, "sites": [["Au", "1a", 0, 0, 0], ["Ir", "1f", 0.5, 0, 0.5], ["F", "2i", 0.14, 0.6125, 0.2839], ["F", "2i", 0.256, 0.1356, 0.7032], ["F", "2i", 0.4382, 0.1946, 0.2529]], "relaxed_in": "r²SCAN", "starting_structure": "a calculated one from the Alexandria database"}, "ground_state": {"method": "r²SCAN", "program": "dft", "energy_above_hull_meV_per_atom": 31, "magnetic_order": "ferromagnetic"}, "notes_on_the_results": {"notes": ["HSE06 puts the conduction bottom near k = (0.33, 0.17, 0.33), so the electrons' masses may differ from these.", "The gap of these bands, 0.40 eV, is well under HSE06's, 1.62, so their edges may be other states than the real ones, or have other shapes.", "The remaining notes are on the crystal's structure and ground state.", "Without a U, the gap in r²SCAN of a compound with moments on an open d shell can be several times too narrow."]}, "run_times": {"this_property": ["r²SCAN single point with band energies, 6 runs (8 atoms, 384 k-points, spin-polarised): from 18 s (bands at 275 k-points) to 30 s (bands at 320 k-points) on 16 vCPUs (AMD EPYC), summing to 2.4 min.", "BoltzTraP2, band interpolation and Boltzmann transport (8 atoms, 6 bands, 789 irreducible k-points): 26 s on 4 vCPUs (AMD EPYC).", "Together these used 40 vCPU-minutes."]}}